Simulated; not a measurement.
{"formula": "Sr4GeN4", "space_group": "P2_1/c", "property": "phonon spectrum", "method": {"name": "harmonic phonons by finite displacements in r²SCAN", "program": "The DFT code for the forces and phonopy 4.13 for the interpolation, with our own scripts for the force constants and sums", "known_error": "In our tests of r²SCAN on insulators without moments, the highest optical frequency at Γ, without any longitudinal shift, was typically 1.3% from the measured one (91 crystals) and the entropy at 298 K 1.2% (62), with nine in ten within about 6 and 4%, but one soft polar mode was 30% too low."}, "notes": ["The force constants are from frozen waves at 8 distinct wavevectors, on a superlattice that is at least 12 Å across.", "The LO–TO splitting is from Born charges and ε∞ found by perturbation theory with r²SCAN.", "The optical frequencies at Γ are without the shift of the longitudinal modes.", "The sums over the modes are given whether or not the crystal survives to each temperature, and leave out anharmonicity and thermal expansion.", "An instability between the calculated wavevectors could be missed, as could a weak one to a uniform strain.", "The Debye temperature is that of a Debye spectrum with the same mean frequency, and can lie far from the usual one, which rests on the sound waves.", "The dispersion's lines are in the reciprocal axes of the conventional cell, and run from Γ up to the wave that doubles the primitive cell. A point with * is interpolated, which is least sure for the lowest branches, and can make a real mode imaginary. At ζ = 0 the longitudinal modes have their shift for that direction. Only the lowest and the highest modes are listed, and … stands for the rest.", "Wavevectors q are in the reciprocal axes of the conventional cell.", "The remaining notes are on the crystal's structure and ground state.", "The gap in r²SCAN is typically 20 to 30% too narrow, by our tests."], "caution": "The crystal's structure or ground state is in some doubt; see the notes after the results.", "structure": {"cell": {"a": 9.773, "b": 6.408, "c": 11.683, "beta": 115.85}, "sites": [["Sr", "4e", 0.044, 0.081, 0.3753], ["Sr", "4e", 0.1548, 0.0792, 0.151], ["Sr", "4e", 0.3547, 0.6489, 0.2291], ["Sr", "4e", 0.4198, 0.2445, 0.4568], ["Ge", "4e", 0.2314, 0.6468, 0.4483], ["N", "4e", 0.0934, 0.7469, 0.511], ["N", "4e", 0.1644, 0.0708, 0.824], ["N", "4e", 0.2987, 0.6211, 0.884], ["N", "4e", 0.3979, 0.5299, 0.6047]], "relaxed_in": "r²SCAN", "starting_structure": "a calculated one from the Open Quantum Materials Database"}, "values": {"has_imaginary_modes": false, "highest_frequency_cm-1": 640, "optical_frequencies_at_gamma_cm-1": [55, 56, 68, 77, 78, 80, 83, 86, 90, 90, 92, 94, 96, 102, 103, 104, 111, 112, 114, 116, 118, 120, 121, 125, 126, 133, 135, 140, 141, 141, 143, 154, 157, 158, 159, 162, 164, 164, 166, 169, 172, 177, 179, 182, 184, 190, 194, 194, 196, 197, 202, 203, 207, 210, 211, 214, 219, 233, 241, 242, 251, 278, 284, 288, 289, 317, 318, 320, 324, 326, 334, 351, 357, 361, 365, 375, 378, 390, 400, 403, 403, 408, 420, 435, 436, 442, 449, 458, 466, 479, 486, 489, 494, 527, 537, 538, 545, 570, 573, 583, 590, 620, 620, 623, 627], "highest_longitudinal_frequency_at_gamma_cm-1": 640, "frequencies_at_zone_boundary_cm-1": {"q = (0, 0, 1/2)": [32, 32, 47, 47, 61, 61, 71, 71, 81, 81, 83, 83, 90, 90, 98, 98, 100, 100, 111, 111, 114, 114, 118, 118, 121, 121, 128, 128, 136, 136, 139, 139, 143, 143, 149, 149, 159, 159, 161, 161, 162, 162, 174, 174, 180, 180, 187, 187, 192, 192, 197, 197, 205, 205, 207, 207, 212, 212, 218, 218, 237, 237, 248, 248, 284, 284, 286, 286, 320, 320, 321, 321, 332, 332, 352, 352, 366, 366, 388, 388, 392, 392, 404, 404, 428, 428, 437, 437, 459, 459, 467, 467, 485, 485, 496, 496, 538, 538, 544, 544, 573, 573, 598, 598, 620, 620, 625, 625], "q = (1/2, 0, 1/2)": [43, 43, 46, 46, 61, 61, 78, 78, 83, 83, 84, 84, 92, 92, 96, 96, 100, 100, 108, 108, 111, 111, 118, 118, 123, 123, 130, 130, 132, 132, 136, 136, 148, 148, 152, 152, 156, 156, 160, 160, 165, 165, 170, 170, 175, 175, 186, 186, 191, 191, 198, 198, 203, 203, 209, 209, 219, 219, 223, 223, 238, 238, 253, 253, 281, 281, 288, 288, 320, 320, 324, 324, 328, 328, 341, 341, 370, 370, 383, 383, 399, 399, 421, 421, 427, 427, 436, 436, 450, 450, 456, 456, 477, 477, 499, 499, 532, 532, 551, 551, 568, 568, 600, 600, 621, 621, 630, 630], "q = (1/2, 0, 0)": [43, 48, 52, 55, 58, 59, 72, 78, 78, 83, 84, 88, 92, 96, 96, 96, 100, 102, 104, 107, 110, 111, 113, 116, 118, 125, 127, 133, 133, 135, 141, 144, 145, 146, 146, 148, 152, 155, 161, 161, 163, 165, 169, 176, 179, 179, 180, 184, 186, 190, 193, 203, 205, 206, 207, 208, 213, 215, 219, 226, 240, 240, 241, 253, 280, 285, 287, 287, 319, 320, 321, 324, 326, 339, 343, 343, 369, 376, 382, 384, 397, 403, 414, 417, 432, 432, 437, 442, 446, 451, 458, 461, 477, 480, 489, 511, 536, 537, 538, 546, 578, 581, 585, 594, 621, 622, 627, 630], "q = (0, 1/2, 0)": [43, 43, 62, 62, 75, 75, 78, 78, 84, 84, 87, 87, 92, 92, 97, 97, 106, 106, 109, 109, 116, 116, 121, 121, 123, 123, 130, 130, 136, 136, 140, 140, 143, 143, 148, 148, 150, 150, 159, 159, 164, 164, 172, 172, 179, 179, 186, 186, 190, 190, 193, 193, 201, 201, 207, 207, 213, 213, 219, 219, 236, 236, 245, 245, 274, 274, 284, 284, 318, 318, 323, 323, 328, 328, 350, 350, 370, 370, 381, 381, 386, 386, 412, 412, 423, 423, 433, 433, 452, 452, 473, 473, 477, 477, 494, 494, 544, 544, 564, 564, 574, 574, 582, 582, 623, 623, 631, 631], "q = (1/2, 1/2, 0)": [50, 50, 58, 58, 73, 73, 77, 77, 82, 82, 89, 89, 100, 100, 102, 102, 106, 106, 109, 109, 112, 112, 118, 118, 121, 121, 127, 127, 134, 134, 135, 135, 146, 146, 154, 154, 158, 158, 160, 160, 165, 165, 170, 170, 171, 171, 184, 184, 190, 190, 192, 192, 200, 200, 204, 204, 211, 211, 220, 220, 237, 237, 247, 247, 276, 276, 282, 282, 319, 319, 326, 326, 331, 331, 350, 350, 374, 374, 381, 381, 383, 383, 408, 408, 424, 424, 432, 432, 454, 454, 458, 458, 488, 488, 496, 496, 544, 544, 555, 555, 577, 577, 584, 584, 620, 620, 633, 633], "q = (1/2, 1/2, 1/2)": [54, 54, 55, 55, 74, 74, 77, 77, 86, 86, 88, 88, 96, 96, 96, 96, 104, 104, 106, 106, 115, 115, 118, 118, 126, 126, 133, 133, 136, 136, 139, 139, 148, 148, 148, 148, 155, 155, 157, 157, 164, 164, 164, 164, 174, 174, 184, 184, 195, 195, 196, 196, 203, 203, 203, 203, 213, 213, 219, 219, 239, 239, 244, 244, 277, 277, 282, 282, 319, 319, 325, 325, 328, 328, 352, 352, 368, 368, 378, 378, 401, 401, 403, 403, 424, 424, 424, 424, 458, 458, 461, 461, 487, 487, 494, 494, 546, 546, 551, 551, 579, 579, 584, 584, 620, 620, 633, 633], "q = (0, 1/2, 1/2)": [56, 56, 64, 64, 69, 69, 75, 75, 82, 82, 87, 87, 96, 96, 98, 98, 106, 106, 106, 106, 115, 115, 120, 120, 126, 126, 129, 129, 135, 135, 142, 142, 146, 146, 147, 147, 150, 150, 159, 159, 165, 165, 172, 172, 179, 179, 183, 183, 189, 189, 197, 197, 203, 203, 205, 205, 212, 212, 216, 216, 240, 240, 243, 243, 274, 274, 284, 284, 321, 321, 324, 324, 326, 326, 342, 342, 372, 372, 378, 378, 398, 398, 403, 403, 428, 428, 430, 430, 458, 458, 460, 460, 486, 486, 491, 491, 546, 546, 564, 564, 572, 572, 582, 582, 626, 626, 627, 627]}, "dispersion_cm-1": {"(ζ, 0, 0)": {"ζ = 0": [0, 0, 0, 55, 56, 68, 77, 78, 80, 83, 86, 90, 91, 92, 94, 96, 102, "…", 590, 620, 621, 627, 630], "ζ = 1/4*": [26, 30, 47, 52, 53, 73, 74, 76, 80, 82, 84, 87, 90, 91, 92, "…", 592, 620, 621, 627, 630], "ζ = 1/2": [43, 48, 52, 55, 58, 59, 72, 78, 78, 83, 84, 88, 92, 96, 96, 96, "…", 594, 621, 622, 627, 630]}, "(0, ζ, 0)": {"ζ = 0": [0, 0, 0, 55, 56, 68, 77, 78, 80, 83, 86, 90, 91, 92, 94, 96, 102, "…", 590, 620, 621, 623, 640], "ζ = 1/4*": [23, 40, 53, 61, 68, 69, 76, 79, 81, 84, 85, 87, 89, 90, 95, "…", 582, 587, 621, 624, 624, 638], "ζ = 1/2": [43, 43, 62, 62, 75, 75, 78, 78, 84, 84, 87, 87, 92, 92, 97, 97, 106, 106, 109, 109, 116, 116, 121, 121, 123, 123, 130, 130, 136, 136, "…", 564, 564, 574, 574, 582, 582, 623, 623, 631, 631]}, "(0, 0, ζ)": {"ζ = 0": [0, 0, 0, 56, 57, 68, 77, 78, 80, 83, 86, 90, 92, 92, 94, 96, 102, "…", 597, 620, 621, 623, 627], "ζ = 1/4*": [16, 24, 37, 48, 57, 67, 67, 79, 80, 83, 84, 87, 91, 92, 94, 98, "…", 598, 620, 620, 624, 627], "ζ = 1/2": [32, 32, 47, 47, 61, 61, 71, 71, 81, 81, 83, 83, 89, 89, 98, 98, 100, 100, 111, 111, 114, 114, 118, 118, 121, 121, 128, 128, 136, 136, "…", 544, 544, 573, 573, 598, 598, 620, 620, 625, 625]}}, "density_of_states": {"bin_width_cm-1": 40, "percent_of_modes": [1, 7, 14, 14, 12, 8, 4, 4, 6, 5, 5, 5, 3, 3, 4, 4]}, "mean_frequency_cm-1": 265, "mean_frequency_by_element_cm-1": {"Sr": 136, "Ge": 245, "N": 399}, "debye_temperature_of_the_mean_frequency_K": 508, "widest_gap_cm-1": 27, "branch_groups": [{"branches": 64, "range_cm-1": [0, 258], "kinetic_energy_percent": {"Sr": 74, "Ge": 14, "N": 13}}, {"branches": 4, "range_cm-1": [274, 289], "kinetic_energy_percent": {"N": 85}}, {"branches": 28, "range_cm-1": [316, 511], "kinetic_energy_percent": {"N": 90}}, {"branches": 8, "range_cm-1": [527, 611], "kinetic_energy_percent": {"N": 89, "Ge": 10}}, {"branches": 4, "range_cm-1": [619, 640], "kinetic_energy_percent": {"N": 97}}], "zero_point_energy_meV_per_atom": 49.2, "vibrational_free_energy_meV_per_atom": {"50 K": 49, "100 K": 46, "200 K": 32, "298 K": 9, "600 K": -101, "1000 K": -304}, "vibrational_entropy_J_per_K_mol_atoms": {"50 K": 2.5, "100 K": 8.1, "200 K": 18.5, "298 K": 26.4, "600 K": 42.3, "1000 K": 54.6}, "isochoric_heat_capacity_J_per_K_mol_atoms": {"50 K": 5.1, "100 K": 11.5, "200 K": 18.2, "298 K": 21.2, "600 K": 23.8, "1000 K": 24.5}, "isochoric_specific_heat_at_298_K_J_per_g_K": 0.398, "mean_on_site_force_constant_N_per_m": {"Sr": 112, "Ge": 334, "N": 147}, "rms_displacement_along_one_axis_at_298_K_Å": {"Sr": 0.092, "Ge": 0.074, "N": 0.097}, "rms_displacement_along_one_axis_at_0_K_Å": {"Sr": 0.041, "Ge": 0.036, "N": 0.061}, "rms_displacement_by_axis_at_298_K_Å": {"Sr": {"a": 0.096, "b": 0.09, "c": 0.095}, "Ge": {"a": 0.069, "b": 0.076, "c": 0.076}, "N": {"a": 0.1, "b": 0.092, "c": 0.104}}}, "ground_state": {"method": "r²SCAN", "program": "dft", "energy_above_hull_meV_per_atom": 0, "magnetic_order": "none"}, "notes_on_the_results": {"notes": ["The zone's boundary is listed only where a wave doubles the cell. The softest mode there has 72% of its kinetic energy on Sr, 16% on Ge and 12% on N, and moves the atoms mostly along b.", "The remaining notes are on the crystal's structure and ground state.", "Learned potentials relaxed some other structures of this formula and put them higher, and DFT didn't calculate them, so one may still be lower."]}, "run_times": {"this_property": ["r²SCAN single point, 246 runs: from 24 s (36 atoms, 64 k-points) to 4.5 min (72 atoms, 32 k-points) on 16 vCPUs, summing to 7.6 h.", "r²SCAN DFPT permittivity and Born charges with their ground state (36 atoms, 36 k-points, further k-points of its own for the field's response): 1.9 min on 16 vCPUs (AMD EPYC).", "phonopy, phonon spectrum and thermal properties from given force constants (36 atoms): 23 s on 4 vCPUs (Intel Xeon).", "phonopy, phonon density of states from given force constants (36 atoms): 4 s on 4 vCPUs (Intel Xeon).", "phonopy, phonon dispersion from given force constants (36 atoms): 2 s on 4 vCPUs (Intel Xeon).", "Together these used 122 vCPU-hours."]}}